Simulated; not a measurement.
{"film": "amorphous InGaZnO₄ (cooled at 3 K/ps)", "defect": "one H in an oxygen vacancy", "method": "Plane-wave PAW DFT in VASP 6.6.1, with the potentials In_d, Ga_d_GW, Zn, O and H, at 450 eV, in a periodic amorphous cell of about 72 metal atoms, made self-consistent at the one k-point (¼, ¼, ¼). Each run begins with a rough one in PBEsol, which in a charged cell gives a BRMIX warning, as it starts from neutral atoms. Every run is a single point at a structure that r²SCAN relaxed in our DFT code, in a cell that a learned potential had quenched. A defect's structure is a minimum from a search about one site. It needn't be the lowest there, nor its charge the stable one. The cell has one defect for about 100 O, and a uniform background cancels any charge. Its O are matched to the perfect film's by the least movement, which also names any vacant site, and a distance from the defect is from the nearest of that site and its H. r²SCAN and LAK are meta-GGAs, and HSE06 is a screened hybrid. A quadrupole coupling, as NMR sees it, is C_Q = eQV_zz/h, where V_zz is the largest principal value in size of the electric field gradient at the nucleus, with the atoms at rest and no spin. η is that tensor's asymmetry, from 0 to 1, and near 1 the sign of C_Q means little. Q is 2.85783 for ²H, −25.58 for ¹⁷O, 772 for ¹¹⁵In, 107 for ⁷¹Ga and 122 for ⁶⁷Zn, in mb (Pyykkö, Mol. Phys. 116, 1328, 2018), the last good to 8%. The cores are frozen, so their polarisation is left out. The atoms described are any H, any hydroxyl's O, the nearest metal to any H on metal and, where electrons are trapped, the nearby metal or pair of metals whose spheres gain most s electrons in r²SCAN. Beside an H, those must also match the metals that hold the electrons in our DFT code. If that leaves no O or no metal, the most changed one is added, which is that within 4 Å whose 1s level the defect moves most, up or down. In, Ga and Zn count as bonded to O within 2.65, 2.35 and 2.5 Å, and to H within 2.45, 2.2 and 2.25, and H to O within 1.3.", "film's_making": "The film is modelled by 8 cubic, periodic and stoichiometric cells of 168 atoms, with no surface and no hydrogen of their own. A learned potential cooled each from a melt, at 3 K/ps from 1,900 to 700 K, at no pressure. r²SCAN relaxed the cells to zero pressure, though a cube keeps a shear stress of about 1 GPa, and aged them: it put a vacancy (neutral, and +2) or a proton at each O, or a hydride beside each metal atom, relaxed, undid that and relaxed again, and kept any form that was over 0.04 eV lower with no O–O or metal–metal bond. A wider search can still find lower ones. A sputtered or ALD film isn't made so, and its structure may differ.", "known_errors": "Against PySCF's r²SCAN with all electrons in 11 small molecules, the gradients at In, Ga and Zn were on average 10 to 12% too small with the usual potentials, and 2 to 4% with semicore ones, which free the next s and p shells. With either they were about 4% too small at O, and 3% too large at H. In four cells of amorphous InGaZnO₄, semicore potentials raised In's by 10%, Ga's by 9% and Zn's by 4%. No value here is corrected for that. In five defects' cells with the usual potentials, a cutoff of 600 eV or four k-points moved an element's in r²SCAN by under 1% on average. No larger cell was tried, and no second code has repeated a film.", "lab_check": "Against seven measured couplings of Zn, Ga and O in crystalline oxides and hydroxides, r²SCAN's median miss was 20%, which misses our bar of 15%, LAK's 20% and HSE06's 18%. r²SCAN's were 20 to 26% too small at three Ga, 43% at the one Zn, and up to 17% too large at three O. With semicore potentials, which we tried afterwards, its median miss was 18%. We found none at In or H, or in a film.", "series": "Quadrupole couplings: single H atoms in oxygen vacancies in amorphous InGaZnO₄ (cooled at 3 K/ps)", "cell": {"name": "cell 1, site 100, from a later search", "atoms_with_no_defect": "In24 Ga24 Zn24 O96", "side_Å": 12.86, "film's_density_g/cm³": 5.88}, "charge": "−1", "hydrogen_is": "H on metal", "metals_about_the_vacant_site_in_the_perfect_film": "Ga3", "atoms_within_4_Å_of_the_defect_or_described_below,_by_their_numbers_in_this_cell,_xyz_in_Å": "the vacant site: 0.42 -0.42 -0.46; H 167: 0.00 0.00 0.00; Ga 24: -1.12 1.08 0.04; Ga 46: 1.49 -1.67 -0.26; Ga 45: 1.40 -0.26 -2.14; O 138: -0.08 -2.79 -0.27; O 129: 2.16 -0.89 1.27; O 131: -2.25 0.33 -1.41; O 126: 0.71 2.16 1.44; Ga 47: 1.84 0.80 1.84; O 91: 0.51 1.31 -2.58; O 81: -1.92 1.21 1.68; O 137: 0.19 -1.32 -3.26; O 115: -0.90 2.83 -0.77; Zn 68: -1.38 -2.68 1.19; O 120: 2.44 -3.23 -0.42; In 12: -1.27 0.33 -3.43; In 6: -0.65 -3.16 -2.40; O 99: -1.30 -1.68 2.83; O 85: -3.03 -1.83 0.64; Zn 50: 1.02 3.45 0.02; O 124: 0.99 0.33 3.46; O 136: 3.02 0.24 -3.02; Zn 56: -3.33 -1.29 -1.17; In 16: -0.46 1.89 3.25; O 114: 2.49 2.77 -0.99", "about_this_form": ["Its H is bonded as at charge +1, and metals nearby trap the two further electrons. Except in Ga-rich films with no In, such forms nearly always lie over their site's form at +1 in HSE06, even with the Fermi level at the conduction edge."], "nuclei": [{"nucleus": "²H of atom 167", "is": "an H on metal", "neighbours_(and_how_many_O_each_metal_has)": "Ga at 1.56 Å (3 O); nearest O at 2.66 and 2.68 Å", "C_Q_MHz": {"r²SCAN": 0.084, "LAK": 0.087, "HSE06": 0.085}, "η": {"r²SCAN": 0.04, "LAK": 0.05, "HSE06": 0.04}}, {"nucleus": "¹⁷O of atom 120", "is": "the most changed O within 4 Å", "neighbours_(and_how_many_O_each_metal_has)": "Ga at 1.81 Å (5 O), Ga at 1.83 Å (3 O), In at 2.17 Å (5 O)", "from_the_defect_Å": 3.46, "in_the_perfect_film": "Ga at 1.86 Å (4 O), Ga at 1.89 Å (5 O), Ga at 2.10 Å (5 O)", "moved_from_there_Å": 1.44, "in_the_perfect_film_in_r²SCAN": {"C_Q_MHz": 4.79, "η": 0.82}, "C_Q_MHz": {"r²SCAN": 4.06, "LAK": 3.69, "HSE06": 4.33}, "η": {"r²SCAN": 0.57, "LAK": 0.6, "HSE06": 0.55}}, {"nucleus": "⁷¹Ga of atom 24", "is": "the nearest metal to an H on metal", "neighbours": "O at 1.82, 1.95 and 1.98 Å; H at 1.56 Å; nearest metal Zn at 3.08 Å", "from_the_defect_Å": 1.56, "in_the_perfect_film": "O at 1.83, 1.92, 1.99, 1.99 and 2.21 Å; nearest metal Zn at 3.13 Å", "moved_from_there_Å": 0.33, "in_the_perfect_film_in_r²SCAN": {"C_Q_MHz": -13.1, "η": 0.64}, "C_Q_MHz": {"r²SCAN": 27.3, "LAK": 27.4, "HSE06": 27.8}, "η": {"r²SCAN": 0.85, "LAK": 0.84, "HSE06": 0.86}}, {"nucleus": "⁷¹Ga of atom 45", "is": "a metal with a share of the trapped electrons", "neighbours": "O at 1.86, 1.91 and 1.95 Å; nearest metal Ga at 2.35 Å", "from_the_defect_Å": 1.95, "in_the_perfect_film": "O at 1.89, 1.89, 1.90, 1.94 and 2.10 Å; nearest metal Ga at 2.78 Å", "moved_from_there_Å": 0.18, "s_electrons_gained_in_r²SCAN": 0.17, "in_the_perfect_film_in_r²SCAN": {"C_Q_MHz": -11.3, "η": 0.25}, "C_Q_MHz": {"r²SCAN": -34.8, "LAK": -36.2, "HSE06": -36.3}, "η": {"r²SCAN": 0.36, "LAK": 0.34, "HSE06": 0.35}}, {"nucleus": "⁷¹Ga of atom 46", "is": "a metal with a share of the trapped electrons", "neighbours": "O at 1.83, 1.84 and 1.93 Å; nearest metal Ga at 2.35 Å", "from_the_defect_Å": 1.66, "in_the_perfect_film": "O at 1.80, 1.81, 1.86 and 1.89 Å; nearest metal Ga at 2.78 Å", "moved_from_there_Å": 0.56, "s_electrons_gained_in_r²SCAN": 0.06, "in_the_perfect_film_in_r²SCAN": {"C_Q_MHz": -26.0, "η": 0.56}, "C_Q_MHz": {"r²SCAN": 18.5, "LAK": 19.2, "HSE06": 19.4}, "η": {"r²SCAN": 0.7, "LAK": 0.77, "HSE06": 0.72}}], "other_atoms_within_4_Å": {"columns": "the atom (and its neighbours), its distance from the defect in Å, C_Q in MHz in the perfect film in r²SCAN, the same here in r²SCAN, LAK and HSE06, and η here in r²SCAN", "rows": ["O 138 (In2GaZn, was InGaZn) 2.43 4.69 2.65 2.52 2.69 0.27", "O 129 (Ga2Zn) 2.50 4.75 4.98 4.59 5.23 0.46", "O 131 (InGaZn2) 2.68 -2.29 -2.25 -2.20 -2.30 0.55", "O 126 (InGaZn, was InGa2Zn) 2.69 -2.69 4.32 4.07 4.45 0.43", "Ga 47 (4 O) 2.73 22.6 24.0 24.0 24.8 0.69", "O 91 (In2Ga2) 2.73 4.21 4.37 4.12 4.60 0.29", "O 81 (In2Ga) 2.82 -5.05 -4.36 -4.11 -4.57 0.80", "O 137 (In3Ga) 2.95 -3.01 -2.51 -2.41 -2.63 0.58", "O 115 (InGa2Zn) 3.07 -2.88 -3.54 -3.47 -3.61 0.53", "Zn 68 (4 O) 3.24 -14.1 14.9 15.2 15.3 0.62", "In 12 (6 O) 3.49 -191 -166 -164 -176 0.79", "In 6 (5 O, was 4 O) 3.52 -191 -153 -150 -162 0.52", "O 99 (InZn2) 3.54 3.48 4.22 3.84 4.45 0.44", "O 85 (GaZn2) 3.60 3.32 2.61 2.38 2.74 0.69", "Zn 50 (4 O) 3.60 25.4 28.8 29.2 29.5 0.60", "O 124 (InGaZn2) 3.61 -2.90 -2.59 -2.54 -2.61 0.25", "O 136 (In2Ga2) 3.71 3.48 3.12 2.83 3.33 0.27", "Zn 56 (4 O) 3.76 13.5 13.6 13.8 13.9 0.80", "In 16 (6 O) 3.79 165 211 211 219 0.34", "O 114 (In2Zn) 3.84 6.14 6.02 5.58 6.26 0.48"]}, "run_times": ["r²SCAN ground state, with core levels and field gradients, in VASP, 2 runs (168 atoms): 454 to 471 s each on 16 vCPUs (AMD EPYC, Intel Xeon).", "LAK ground state, with core levels and field gradients, in VASP (168 atoms): 887 s on 16 vCPUs (AMD EPYC).", "HSE06 ground state, with core levels and field gradients, in VASP (168 atoms): 3,990 s on 16 vCPUs (AMD EPYC)."]}